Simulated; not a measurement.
{"formula": "RhZn2", "space_group": "Cmcm", "property": "Bader charges", "method": {"name": "r²SCAN, with Bader's analysis of the density", "program": "our DFT code", "known_error": "In our tests on over 100 crystals, our DFT code's and VASP's mean charges of an element differed by 0.01 e in the median, and by about 0.3 e at most, in perchlorates, where our DFT code's match a calculation with all the electrons."}, "notes": ["Sites are numbered by element in the order of the structure's list, and are given only where an element's atoms differ by 0.05 e or more.", "A Bader charge is not an oxidation state: in a salt it's usually smaller, and in an alloy it also counts how the atoms share the space.", "Our own script averages the atoms' charges, and gives any maximum of the density on a bond between two like atoms of a non-metal or metalloid to those atoms.", "Electrons between the atoms, as in an electride, count as an atom's unless the density has a maximum there."], "structure": {"cell": {"a": 3.001, "b": 12.97, "c": 4.143}, "sites": [["Rh", "4c", 0, 0.1016, 0.25], ["Zn", "4c", 0, 0.4354, 0.25], ["Zn", "4c", 0, 0.767, 0.25]], "relaxed_in": "r²SCAN", "starting_structure": "a calculated one from the Alexandria database"}, "values": {"mean_charges_e": {"Rh": -0.66, "Zn": 0.33}, "charges_of_unlike_sites_e": {"Zn1": 0.36, "Zn2": 0.3}, "mean_basin_volumes_Å3": {"Rh": 17.1, "Zn": 11.6}}, "ground_state": {"method": "r²SCAN", "program": "our DFT code", "energy_above_hull_meV_per_atom": 0, "magnetic_order": "none"}, "run_times": {"this_property": ["Our DFT code, r²SCAN single point with Bader charges (6 atoms, 1,120 k-points): 25 s on 4 vCPUs (AMD EPYC)."]}}